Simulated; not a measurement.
{"material": "amorphous Hf₈₄Al₉Zr₇ oxide", "family": "amorphous high-κ oxides", "design": {"base": "Hf", "second": "Zr", "second_percent": 7, "third": "Al", "third_percent": 9, "fourth": null, "fourth_percent": 0, "nitrogen": 0}, "nominal_atomic_percent": {"Al": 3.05, "Hf": 28.43, "O": 66.16, "Zr": 2.37}, "method": "The learned potential PET-MAD-S 1.6 cooled 6 melts of about 101 atoms (starting temperature 4100 to 4500 K) at 90 to 99 K/ps, with its pressure corrected to DFT's, to 45% of their starting temperature, and then to 300 K in a few ps. r²SCAN+rVV10 then relaxed each glass's atoms and volume at 0 K. Springs kept the hot anions from pairing. So fast a quench leaves more disorder than a real glass has, and the composition may really crystallise or unmix. VASP then calculated the cells in r²SCAN+rVV10 at one k-point, without spin. A cell counts as relaxed if no force is over 0.15 eV/Å. A learned potential proposes how the ions follow a strain or a field, and directions in which it slides are pinned. That can leave one cell's modulus a fifth too high. The moduli are Voigt's averages, an upper bound. Neighbours are counted within 1.32 times the cation's usual distance to its three nearest anions, and their means are over the cations. The mean bond length averages each kind of bond's median. The formation energy is from the elements' crystals and molecules, whose runs had their own cutoff and k-meshes, with no correction. The electrons' responses are plain r²SCAN's. The spectrum is of independent electrons on a finer mesh, with the empty bands raised by HSE06's shift. Tauc's line is fitted where α is 30,000 to 200,000 per cm, and no gap is given where it ends well below the cells' lowest transitions. The index is at 633 nm, from ε∞ in a finite field, with that spectrum's dispersion.", "check_against_measurements": {"summary": "Against measurements on dense films and bulk glasses of oxides and oxynitrides, this method's mean error, and its root-mean-square error in a change, were: density 1% low and 5% (45 cases); Young's modulus 18% low and 21% (29 cases); index 1% high and 3% (34 cases); dielectric constant κ 3% low and 37% (76 cases); Tauc gap 13% low and 23% (31 cases, and 1 with no value). Over amorphous materials of all sorts, they were 1% high and 2% for 50 bond lengths, and 1% high and 13% for 53 coordination numbers. No formation energy or thermal conductivity was compared.", "properties": {"density": {"bar": "met", "least_change_taken_as_resolved": "12%"}, "Young's modulus": {"bar": "missed, with an error in a change of 21% (23% among films), against a bar of 11% and 64% for predicting no change", "least_change_taken_as_resolved": "26%"}, "refractive index": {"bar": "missed, with an error in a change of 4.1% among films, against a bar of 3.5% and 19% for predicting no change", "least_change_taken_as_resolved": "7%"}, "dielectric constant κ": {"bar": "missed, with an error in a change of 37% (45% among films), against a bar of 15% and 90% for predicting no change", "least_change_taken_as_resolved": "57%"}, "Tauc gap": {"bar": "missed, with an error in a change of 23%, against a bar of 9% and 39% for predicting no change", "least_change_taken_as_resolved": "26%"}, "mean bond length": {"bar": "missed, with an error in a change of 2.7% among films, against a bar of 2% and 22% for predicting no change", "least_change_taken_as_resolved": "4%"}, "mean coordination number": {"bar": "missed, with an error in a change of 13% (15% among films), against a bar of 10% and 69% for predicting no change", "least_change_taken_as_resolved": "17%"}}}, "density_g_per_cm3": {"mean": 8.852, "standard_error": 0.063, "cells": 6}, "youngs_modulus_gpa": {"mean": 151.201, "standard_error": 4.506, "cells": 6}, "refractive_index": {"mean": 2.083, "standard_error": 0.011, "cells": 4}, "static_dielectric_constant": {"mean": 20.253, "standard_error": 0.693, "cells": 4}, "tauc_gap_ev": {"mean": 5.418, "standard_error": 0.079, "cells": 4}, "mean_coordination": {"mean": 6.302, "standard_error": 0.054, "cells": 6}, "mean_bond_length_angstrom": {"mean": 2.087, "standard_error": 0.003, "cells": 6}, "formation_energy_ev_per_atom": {"mean": -3.683, "standard_error": 0.008, "cells": 6}, "reuss_lower_bound_on_youngs_modulus_gpa": 131.478, "neighbours": {"Al": {"O": {"number": 4.667, "median_distance_angstrom": 1.819}}, "Hf": {"O": {"number": 6.436, "median_distance_angstrom": 2.102}}, "O": {"Al": {"number": 0.209, "median_distance_angstrom": 1.819}, "Hf": {"number": 2.761, "median_distance_angstrom": 2.102}, "Zr": {"number": 0.252, "median_distance_angstrom": 2.156}}, "Zr": {"O": {"number": 6.733, "median_distance_angstrom": 2.156}}}, "spectrum": {"note": "Near and below the gap it includes the defect states that so fast a quench leaves.", "photon_energy_ev": [4.4, 4.9, 5.4, 5.9, 6.4, 6.9, 7.4, 7.9, 8.4], "epsilon_2": [0.0, 0.0, 0.029, 0.315, 1.131, 2.551, 4.037, 4.977, 5.356]}, "notes_on_the_results": {"remarks": ["HSE06's highest filled and lowest empty levels at Γ, which may be a defect's, lie 5.54, 5.36, 5.15, 5.27 eV apart in the cells. It puts the six levels on each side of the gap 1.12 eV further apart, on average, than r²SCAN does.", "Tauc's line is fitted to the cells' mean r²SCAN spectrum of independent electrons, raised by that much, where α is 30,000 to 200,000 cm⁻¹. α first reaches 10,000 cm⁻¹ at 5.60 eV and 100,000 cm⁻¹ at 6.30 eV.", "The cells' own indices are 2.053, 2.101, 2.078, 2.098, and those cells' mean density is 8.854 g/cm³."]}, "run_times": ["melt and quench on the learned potential PET-MAD-S 1.6 (with VASP's single points, to correct its pressure), 6 runs (100 to 103 atoms): 3,586 to 6,032 s each on 4 vCPUs (AMD EPYC, Intel Xeon).", "r²SCAN+rVV10 relaxation in VASP, 6 runs (100 to 103 atoms): 285 to 550 s each on 16 vCPUs (AMD EPYC, Intel Xeon).", "r²SCAN response to a field in VASP, 4 runs (100 to 101 atoms): 1,175 to 1,903 s each on 16 vCPUs (AMD EPYC, Intel Xeon).", "r²SCAN+rVV10 force constants in VASP, 4 runs (100 to 101 atoms): 643 to 826 s each on 16 vCPUs (AMD EPYC, Intel Xeon).", "r²SCAN+rVV10 elastic constants in VASP, 6 runs (100 to 103 atoms): 806 to 1,464 s each on 16 vCPUs (AMD EPYC, Intel Xeon).", "HSE06 levels in VASP, 4 runs (100 to 101 atoms): 207 to 321 s each on 16 vCPUs (AMD EPYC).", "r²SCAN optical spectrum in VASP, 4 runs (100 to 101 atoms): 555 to 875 s each on 16 vCPUs (AMD EPYC)."]}